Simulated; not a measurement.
{"title": "GeH₄(g) → GeH₃* + H*, at the two atoms of one dimer (bare Ge and bare Ge) on Si₀.₇₅Ge₀.₂₅(001)-2×1, strained to the lattice of Si (−1.0%)", "sort": "dissociative adsorption", "process": "epitaxy on Si₀.₇₅Ge₀.₂₅ from the vapour, or its doping, pretreatment or contamination", "equation": "GeH₄(g) → GeH₃* + H*", "surface": "Si₀.₇₅Ge₀.₂₅(001)-2×1, strained to the lattice of Si (−1.0%): rows of dimers, eight to a cell. It is clean. The site is the two atoms of one dimer (Ge and Ge), which are bare. In the equation, * marks a group on the surface.", "molecules": ["germane"], "series": [{"series": "dissociative adsorption, as the crystal changes (reaction: GeH₄(g) → GeH₃* + H*; face: (001)-2×1; cover of the other sites: none; strain: that of growth on Si; at the two atoms of one dimer (bare Ge and bare Ge))", "what_changes": "the crystal", "here": "Si₀.₇₅Ge₀.₂₅"}, {"series": "dissociative adsorption, as the site's atoms change (reaction: GeH₄(g) → GeH₃* + H*; crystal: Si₀.₇₅Ge₀.₂₅; face: (001)-2×1; cover of the other sites: none; site: the two atoms of one dimer; strain: that of growth on Si)", "what_changes": "the site's atoms", "here": "at the two atoms of one dimer (bare Ge and bare Ge)"}, {"series": "dissociative adsorption, as the reaction changes (crystal: Si₀.₇₅Ge₀.₂₅; face: (001)-2×1; cover of the other sites: none; strain: that of growth on Si; at the two atoms of one dimer (bare Ge and bare Ge))", "what_changes": "the reaction", "here": "GeH₄(g) → GeH₃* + H*"}], "method": {"slab": "The slab has 7 atomic layers, and was built, before its strain, at the weighted mean of the r²SCAN+rVV10 lattice constants of Si and Ge. Its atoms are in one fixed random arrangement, apart from the site's, and other arrangements would give other values. Its lowest two layers are held, as is the underside's ending of H. The top's reconstruction and cover were chosen, and weren't tested against others. For this record DFT relaxed all but the 64 held atoms of the slab's 144 (Ge₂₉Si₈₃H₃₂), in a periodic cell of 15.37 by 15.37 Å at 90° (2.36 nm²) that is 25 Å high.", "dft": "Plane-wave PAW DFT in our DFT code, with a cutoff of 510 eV (around which the plane waves fade out), the single k-point (0.25, 0.25), Gaussian smearing of 0.02 eV and a dipole correction. Each gas is one molecule in a box, at the same cutoff. Structures were converged on r²SCAN+rVV10's own forces, to 0.03 eV/Å unless a doubt says otherwise, by our optimiser, in which a learned potential only chooses the next point. Each energy is then a single point with a search for lower electronic states, magnetic ones included. The values in HSE06-D3(BJ), rev-vdW-DF2 and RPBE are such single points on r²SCAN+rVV10's structures, and not those methods' own minima or saddles. RPBE has no dispersion term, so can put a state that dispersion binds, as it does a large adsorbed molecule, far too high.", "search": "Paths were searched with the potential PET-MAD (PET-MAD-S 1.6, learned from r²SCAN without spin), with D3(BJ) added. From 2 choices of reacting atoms it relaxed 229 poses with the bonds half made, tried to climb from 23 of them to saddles, and drove the bonds from 36 other starts, and found 15 paths, repeats included. Some of those tries were on this slab with its other bare atoms of group IV capped by H, since the potential can let them catch the fragments. A saddle from there was only a first guess on the bare slab. 2 of the lowest paths were then tried in DFT. The record gives one that runs downhill from the gas if there is one, and otherwise the lowest, preferring those without side reactions. Each saddle has a negative curvature in DFT, and was followed down on both sides. A lower path, or another reaction altogether, may exist. Any barrier between the gas and the path's start wasn't searched for in DFT.", "zero_point_terms": "They are harmonic, from the vibrations of 11 atoms at and around the reacting bonds, with all the others held. Each is for r²SCAN+rVV10's own states, and needn't suit a method whose value is between others.", "warnings": "The optimiser's points go through the program's interface for dynamics, which can warn of a trajectory's energy whenever the search jumps to an unrelated structure. A real change of electronic state at a given structure shows against its single point, and is then listed as a doubt."}, "known_errors": ["This sort of step missed our check against measurements. Against 3 measured activation energies of hydrides' and HCl's sticking on Si(001) and Ge(001), with zero-point terms added and the lowest of our mechanisms for each, r²SCAN+rVV10 was off by 0.33 eV on average (98% of their mean size), and too low in each. On the same structures the error was 0.26 eV (77%) in HSE06-D3(BJ), 0.21 eV (62%) in rev-vdW-DF2, 0.19 eV (57%) in RPBE. An apparent activation energy of sticking is only a rough measure of the saddle's energy from the gas.", "In 94 random steps of this kind, a second search with two to four times the tries found a path more than 0.1 eV lower, or one with no barrier, in 6, where barriers averaged 1.0 eV. Six slower ones hadn't ended, and neither search can find a mechanism that wasn't among its routes.", "On our structures, mostly of non-metals, VASP's single points repeated 133 of r²SCAN+rVV10's barriers to 0.008 eV on average (1% of their mean size), and 159 reaction energies to 0.012 eV (1%). A finer k-mesh moved such values by under 0.01 eV on average (under 1%), and by 0.17 eV at most.", "Energies are electronic ones, extrapolated to no smearing, with no zero-point, thermal or entropy terms and no spin–orbit coupling. They hold for this slab and coverage, and the slab's size wasn't varied for this case."], "reacting_bonds": {"site_and_mechanism": "GeH₃ goes to a surface Ge atom and H to the other", "bonds_to_form": ["Ge145–Ge12", "H146–Ge11"], "bonds_to_break": ["Ge145–H146"]}, "outcome": "One saddle was found on the path.", "values": [{"quantity": "barrier", "definition": "The energy of the saddle less that of the adsorbed complex. The path itself starts 0.04 eV above the latter, and no barrier between those two was calculated.", "eV": {"r²SCAN+rVV10": 0.65, "HSE06-D3(BJ)": 0.74, "rev-vdW-DF2": 0.71, "RPBE": 0.62}, "agreement": "The slab's 3 methods with dispersion span 0.09 eV, or 14% of r²SCAN+rVV10's value.", "zero_point_term_to_add_eV": {"r²SCAN+rVV10": -0.05}}, {"quantity": "saddle's energy from the gas", "definition": "The energy of the saddle less that of the reactants apart. It's negative where the saddle lies below the gas's level.", "eV": {"r²SCAN+rVV10": 0.22, "HSE06-D3(BJ)": 0.2, "rev-vdW-DF2": 0.36, "RPBE": 0.75}, "agreement": "The slab's 3 methods with dispersion agree on the sign, and span 0.16 eV, or 73% of r²SCAN+rVV10's value. RPBE, without dispersion, has the same sign as r²SCAN+rVV10.", "zero_point_term_to_add_eV": {"r²SCAN+rVV10": -0.02}}, {"quantity": "reverse barrier", "definition": "The energy of the saddle less that of the path's end.", "eV": {"r²SCAN+rVV10": 1.95, "HSE06-D3(BJ)": 2.01, "rev-vdW-DF2": 1.76, "RPBE": 1.76}, "agreement": "The slab's 3 methods with dispersion span 0.25 eV, or 13% of r²SCAN+rVV10's value.", "zero_point_term_to_add_eV": {"r²SCAN+rVV10": -0.06}}, {"quantity": "largest rise", "definition": "Each method's own largest rise from one state to a later one, between the reactants and the products, among the states that it calculated. In r²SCAN+rVV10 it's from the adsorbed complex to the saddle.", "eV": {"r²SCAN+rVV10": 0.65, "HSE06-D3(BJ)": 0.74, "rev-vdW-DF2": 0.71, "RPBE": 0.75}, "agreement": "The slab's 3 methods with dispersion span 0.09 eV, or 14% of r²SCAN+rVV10's value.", "zero_point_term_to_add_eV": {"r²SCAN+rVV10": -0.05}}, {"quantity": "adsorption energy", "definition": "The energy of the adsorbed complex less that of the reactants apart. It's negative where the gas binds, before it reacts. Only places near the reacting sites were searched.", "eV": {"r²SCAN+rVV10": -0.42, "HSE06-D3(BJ)": -0.54, "rev-vdW-DF2": -0.36, "RPBE": 0.13}, "agreement": "The slab's 3 methods with dispersion agree on the sign, and span 0.18 eV, or 43% of r²SCAN+rVV10's value. RPBE, without dispersion, has the opposite sign to r²SCAN+rVV10.", "zero_point_term_to_add_eV": {"r²SCAN+rVV10": 0.02}}, {"quantity": "reaction energy", "definition": "The energy of the path's end less that of the reactants apart. It's negative where the step releases energy. The product is the minimum in which this path ends, and may not be the lowest.", "eV": {"r²SCAN+rVV10": -1.72, "HSE06-D3(BJ)": -1.8, "rev-vdW-DF2": -1.4, "RPBE": -1.01}, "agreement": "The slab's 3 methods with dispersion agree on the sign, and span 0.40 eV, or 23% of r²SCAN+rVV10's value. RPBE, without dispersion, has the same sign as r²SCAN+rVV10.", "zero_point_term_to_add_eV": {"r²SCAN+rVV10": 0.04}}], "rate_constants": {"about": "log₁₀ of rates in s⁻¹ over one saddle at one site, by harmonic transition-state theory. Each takes its method's energies, and r²SCAN+rVV10's quantum vibrations of the atoms that the zero-point terms cover, with those under 50 cm⁻¹ raised to that. The spread is that of the methods with dispersion. It isn't the whole error, since tunnelling, other paths, anharmonic motion and the other atoms' entropy are left out. None is given where a barrier is too low for the theory, or from a molecule that the method binds by under 3kT. They haven't been checked against measurements, and aren't rates of growth or etching.", "tables": [{"of": "From the gas over the saddle. It's for a free site and an ideal gas at 1 Torr, and holds while adsorbed molecules mostly desorb again. None is given where they would mostly fill the site.", "rates": [{"celsius": 400, "log10_per_second": {"r²SCAN+rVV10": 1.1, "HSE06-D3(BJ)": 1.3, "rev-vdW-DF2": 0.1, "RPBE": -2.8}, "spread_in_decades": 1.2}, {"celsius": 600, "log10_per_second": {"r²SCAN+rVV10": 1.7, "HSE06-D3(BJ)": 1.8, "rev-vdW-DF2": 0.9, "RPBE": -1.4}, "spread_in_decades": 0.9}, {"celsius": 800, "log10_per_second": {"r²SCAN+rVV10": 2.0, "HSE06-D3(BJ)": 2.1, "rev-vdW-DF2": 1.4, "RPBE": -0.5}, "spread_in_decades": 0.7}, {"celsius": 1000, "log10_per_second": {"r²SCAN+rVV10": 2.3, "HSE06-D3(BJ)": 2.4, "rev-vdW-DF2": 1.8, "RPBE": 0.2}, "spread_in_decades": 0.6}]}, {"of": "From the adsorbed complex over the saddle. The molecule can desorb instead, so this doesn't rank gases by how readily they react.", "rates": [{"celsius": 400, "log10_per_second": {"r²SCAN+rVV10": 7.8, "HSE06-D3(BJ)": 7.1, "rev-vdW-DF2": 7.3, "RPBE": null}, "spread_in_decades": 0.7}, {"celsius": 600, "log10_per_second": {"r²SCAN+rVV10": 8.9, "HSE06-D3(BJ)": 8.3, "rev-vdW-DF2": 8.5, "RPBE": null}, "spread_in_decades": 0.6}, {"celsius": 800, "log10_per_second": {"r²SCAN+rVV10": 9.6, "HSE06-D3(BJ)": 9.1, "rev-vdW-DF2": 9.2, "RPBE": null}, "spread_in_decades": 0.5}, {"celsius": 1000, "log10_per_second": {"r²SCAN+rVV10": 10.0, "HSE06-D3(BJ)": 9.6, "rev-vdW-DF2": 9.7, "RPBE": null}, "spread_in_decades": 0.4}]}, {"of": "Backwards from the path's end over the saddle.", "rates": [{"celsius": 400, "log10_per_second": {"r²SCAN+rVV10": -1.2, "HSE06-D3(BJ)": -1.6, "rev-vdW-DF2": 0.2, "RPBE": 0.2}, "spread_in_decades": 1.8}, {"celsius": 600, "log10_per_second": {"r²SCAN+rVV10": 2.1, "HSE06-D3(BJ)": 1.8, "rev-vdW-DF2": 3.2, "RPBE": 3.2}, "spread_in_decades": 1.4}, {"celsius": 800, "log10_per_second": {"r²SCAN+rVV10": 4.2, "HSE06-D3(BJ)": 3.9, "rev-vdW-DF2": 5.0, "RPBE": 5.1}, "spread_in_decades": 1.1}, {"celsius": 1000, "log10_per_second": {"r²SCAN+rVV10": 5.6, "HSE06-D3(BJ)": 5.4, "rev-vdW-DF2": 6.3, "RPBE": 6.3}, "spread_in_decades": 0.9}]}]}, "notes": ["HSE06-D3(BJ)'s values are less sure, since the program warned of the surface before the step, the saddle, the path's end and the adsorbed complex (dispersion reference change)."], "states": {"about": "All of these are r²SCAN+rVV10's, unless a key names another method. An atom's number is its place in the cell, and a bonded neighbour is any atom within about 1.3 times the sum of the covalent radii, which at a saddle can be a mere contact. Energies count from the surface before the step, with any arriving gas far away. An imaginary wavenumber is from DFT's curvature along a direction that the optimiser's model gave, so its size is a lower limit. Stiff vibrations are the harmonic ones above 1300 cm⁻¹, of the atoms around the reacting bonds alone. Bader's charges are left out where their basins were doubtful, and on a slab with covalent bonds between like atoms, where their signs can mislead. Löwdin's are on another scale, and are too positive by the electrons that their orbitals miss, as their mean shows. A slab's gap and edges are those of the whole thin slab at its k-points, surface states and underside included, so they aren't the material's own. Those points omit Γ, so they can overstate even the slab's gap, and serve only to compare states. Where a molecule has no bound empty level, its LUMO is a state of its box. The dipole is the whole cell's, and is positive where its positive end is on top.", "in_order": [{"state": "the surface before the step", "is": "a minimum", "bonded_neighbours_Å": {"Ge11": "Si27 2.37, Ge23 2.41, Ge12 2.50", "Ge12": "Si28 2.46, Si24 2.47, Ge11 2.50"}, "loewdin_charges_e": {"Ge11": 0.2, "Ge12": -0.13, "mean of all atoms": 0.04}, "gap_eV": {"r²SCAN+rVV10": 0.71, "HSE06-D3(BJ)": 1.09}, "band_edges_from_the_vacuum_eV": {"r²SCAN+rVV10": {"highest_filled": -5.32, "lowest_empty": -4.61}, "HSE06-D3(BJ)": {"highest_filled": -5.47, "lowest_empty": -4.38}}, "dipole_e_Å": -0.24}, {"state": "the arriving gas", "is": "a molecule of GeH₄", "lengths_Å": {"Ge145–H146": 1.52}, "stiff_vibrations_per_cm": [2165, 2175, 2176, 2176], "bonded_neighbours_Å": {"Ge145": "H146 1.52, H149 1.52, H148 1.52, H147 1.52", "H146": "Ge145 1.52"}, "loewdin_charges_e": {"Ge145": 0.39, "H146": -0.04, "mean of all atoms": 0.04}, "homo_lumo_gap_eV": {"r²SCAN+rVV10": 8.5, "HSE06-D3(BJ)": 8.66}}, {"state": "the adsorbed complex", "is": "a minimum off the path, the lowest that was found with the gas whole, which may lie at another site", "energy_eV": -0.42, "lengths_Å": {"Ge145–H146": 1.59, "H146–Ge11": 1.92, "Ge145–Ge11": 3.2}, "stiff_vibrations_per_cm": [1768, 2163, 2193, 2204], "bonded_neighbours_Å": {"Ge11": "H146 1.92, Si27 2.38, Ge23 2.43, Ge12 2.54", "Ge145": "H147 1.51, H148 1.51, H149 1.52, H146 1.59", "H146": "Ge145 1.59, Ge11 1.92"}, "loewdin_charges_e": {"Ge11": 0.17, "Ge145": 0.48, "H146": -0.05, "mean of all atoms": 0.04}, "gap_eV": {"r²SCAN+rVV10": 0.72, "HSE06-D3(BJ)": 1.1}, "dipole_e_Å": 0.04}, {"state": "the path's start", "is": "a minimum", "energy_eV": -0.39, "lengths_Å": {"Ge145–Ge12": 3.91, "H146–Ge11": 1.93, "Ge145–H146": 1.58}}, {"state": "the saddle", "is": "a saddle", "energy_eV": 0.22, "lengths_Å": {"Ge145–Ge12": 2.88, "H146–Ge11": 1.64, "Ge145–H146": 1.89}, "angles_deg": {"H146–Ge145–Ge12": 77, "Ge145–H146–Ge11": 122}, "imaginary_wavenumber_per_cm": 322, "stiff_vibrations_per_cm": [1629, 2075, 2120, 2169], "bonded_neighbours_Å": {"Ge11": "H146 1.64, Si27 2.38, Ge23 2.43, Ge12 2.52", "Ge12": "Si28 2.42, Si24 2.43, Ge11 2.52, Ge145 2.88", "Ge145": "H147 1.52, H148 1.52, H149 1.54, H146 1.89, Ge12 2.88", "H146": "Ge11 1.64, Ge145 1.89"}, "loewdin_charges_e": {"Ge11": 0.11, "Ge12": -0.19, "Ge145": 0.47, "H146": -0.04, "mean of all atoms": 0.04}, "gap_eV": {"r²SCAN+rVV10": 0.73, "HSE06-D3(BJ)": 1.11}, "dipole_e_Å": 0.03}, {"state": "the path's end", "is": "a minimum", "energy_eV": -1.72, "lengths_Å": {"Ge145–Ge12": 2.41, "H146–Ge11": 1.54, "Ge145–H146": 4.25}, "stiff_vibrations_per_cm": [2061, 2103, 2134, 2145], "bonded_neighbours_Å": {"Ge11": "H146 1.54, Si27 2.39, Ge23 2.43, Ge12 2.49", "Ge12": "Si28 2.40, Si24 2.40, Ge145 2.41, Ge11 2.49", "Ge145": "H149 1.52, H147 1.52, H148 1.53, Ge12 2.41", "H146": "Ge11 1.54"}, "loewdin_charges_e": {"Ge11": 0.08, "Ge12": -0.03, "Ge145": 0.3, "H146": -0.01, "mean of all atoms": 0.04}, "gap_eV": {"r²SCAN+rVV10": 0.74, "HSE06-D3(BJ)": 1.12}, "dipole_e_Å": -0.17}]}, "structures": {"about": "Positions in Å of the reacting groups and the atoms that hold them, with the vacuum along +z. The slab is periodic in its plane, so two bonded atoms may be printed a cell apart. The minima and saddles are r²SCAN+rVV10's.", "the path's start": "Ge11 8.62 7.74 14.90; Ge12 11.06 7.69 15.59; Ge23 7.79 5.64 13.99; Si24 11.44 5.86 13.98; Si27 7.84 9.77 13.93; Si28 11.45 9.49 13.96; Ge145 8.04 7.90 18.06; H146 7.61 7.82 16.54; H147 8.75 6.60 18.37; H148 8.94 9.12 18.19; H149 6.72 8.05 18.80", "the saddle": "Ge11 8.47 7.73 14.97; Ge12 10.96 7.69 15.41; Ge23 7.79 5.62 13.98; Si24 11.44 5.80 13.96; Si27 7.84 9.77 13.92; Si28 11.45 9.54 13.93; Ge145 9.49 7.94 17.88; H146 8.13 7.79 16.57; H147 10.09 6.61 18.30; H148 10.35 9.18 18.09; H149 8.20 8.16 18.68", "the path's end": "Ge11 8.35 7.74 15.21; Ge12 10.84 7.69 15.21; Ge23 7.81 5.70 14.01; Si24 11.43 5.76 13.91; Si27 7.86 9.72 13.96; Si28 11.44 9.58 13.88; Ge145 12.05 7.71 17.30; H146 7.85 7.76 16.67; H147 11.69 6.49 18.14; H148 13.55 7.67 16.98; H149 11.75 8.99 18.08"}, "run_times": ["relaxations with the learned potential PET-MAD and D3(BJ) (144 atoms): 39 s on 8 vCPUs (AMD EPYC).", "r²SCAN+rVV10 relaxation in our DFT code, with the learned potential PET-MAD choosing the steps, 6 runs (144 to 149 atoms): 60 to 208 s each on 16 vCPUs (AMD EPYC, Intel Xeon).", "r²SCAN+rVV10 single point in our DFT code, with a search for lower electronic states, 9 runs (144 to 149 atoms): 184 to 349 s each on 16 vCPUs (AMD EPYC).", "search for the step's paths with the learned potential PET-MAD and D3(BJ), 2 runs (149 to 163 atoms): 2,149 to 7,074 s each on 16 vCPUs (AMD EPYC).", "r²SCAN+rVV10 relaxation of a molecule in our DFT code, with the learned potential PET-MAD choosing the steps (5 atoms): 18 s on 8 vCPUs (AMD EPYC).", "r²SCAN+rVV10 single point of a molecule in our DFT code, with a search for lower electronic states (5 atoms): 19 s on 8 vCPUs (AMD EPYC).", "r²SCAN+rVV10 search for saddles and their ends in our DFT code, with the learned potential PET-MAD choosing the steps (149 atoms): 1,103 s on 16 vCPUs (AMD EPYC).", "rev-vdW-DF2 single point of a molecule in our DFT code, with a search for lower electronic states (5 atoms): 11 s on 8 vCPUs (AMD EPYC).", "RPBE single point of a molecule in our DFT code, with a search for lower electronic states (5 atoms): 6 s on 8 vCPUs (AMD EPYC).", "HSE06-D3(BJ) single point of a molecule in our DFT code, with a search for lower electronic states (5 atoms): 16 s on 8 vCPUs (AMD EPYC).", "rev-vdW-DF2 single point in our DFT code, with a search for lower electronic states (144 atoms): 107 s on 16 vCPUs (AMD EPYC).", "RPBE single point in our DFT code, with a search for lower electronic states (144 atoms): 88 s on 16 vCPUs (AMD EPYC).", "HSE06-D3(BJ) single point in our DFT code, with a search for lower electronic states (144 atoms): 26 s on one H200.", "rev-vdW-DF2 single points on 3 structures in our DFT code, with a search for lower electronic states (149 atoms): 385 s on 16 vCPUs (AMD EPYC).", "RPBE single points on 3 structures in our DFT code, with a search for lower electronic states (149 atoms): 290 s on 16 vCPUs (AMD EPYC).", "HSE06-D3(BJ) single points on 3 structures in our DFT code, with a search for lower electronic states (149 atoms): 67 s on one H200.", "r²SCAN+rVV10 force constants by finite differences in our DFT code, 4 runs (144 to 149 atoms): 684 to 1,540 s each on 16 vCPUs (AMD EPYC).", "r²SCAN+rVV10 force constants by finite differences in our DFT code (5 atoms): 53 s on 8 vCPUs (AMD EPYC)."]}